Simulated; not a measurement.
{"formula": "NbIrZn", "space_group": "Cmcm", "property": "relaxed structure and formation energy", "method": {"name": "r²SCAN", "program": "dft", "known_error": "On alloys and other crystals with few anions or none in our tests, it missed measured formation enthalpies by 0.05 eV per atom and volumes by 1.5% on average. Its competing phases and elements may have used any of our builds. Put on one zero, their energies agreed within 0.13 meV per atom in nine of ten, but about one magnetic run in fifty ended in another state."}, "notes": ["A learned potential took the relaxation's first steps, and DFT finished it. No distortion of lower symmetry was looked for, except any that an order of spins or orbitals brings, so the crystal may be unstable against one.", "The values with spin–orbit coupling rest on a further run, with no atom moved. All the others leave it out.", "The hull is built from a list of measured and predicted phases of these elements, in the same method. Most of those were relaxed by a learned potential and then loosely by DFT, which in a few left the potential's cell as it was.", "In our tests the cohesive energies of 22 transition metals missed by 0.4 eV per atom on average, and a compound carries its elements' errors in proportion.", "The states at the Fermi level are averaged over about 0.1 eV.", "The formation energy is relative to bcc Nb, fcc Ir and hcp Zn."], "values": {"formation_energy_eV_per_atom": -0.484, "energy_above_hull_meV_per_atom": 0, "cohesive_energy_eV_per_atom": 5.49, "band_gap_eV": 0.0, "states_at_fermi_level_per_eV_per_atom": 0.46, "unenhanced_sommerfeld_coefficient_mJ_per_K2_per_mol_of_atoms": 1.09, "density_g_per_cm3": 12.33, "volume_Å3_per_atom": 15.74, "magnetic_order": "none", "formation_energy_with_spin_orbit_eV_per_atom": -0.484, "band_gap_with_spin_orbit_eV": 0.0, "states_at_fermi_level_with_spin_orbit_per_eV_per_atom": 0.45, "dimensions_of_bonding": 3, "is_polar": false, "nearest_neighbours_Å": {"Zn–Zn": 2.56, "Nb–Ir": 2.63}, "neighbours": {"Nb": "5 Ir (2 at 2.63, 2 at 2.70 and 1 at 2.80 Å), 6 Zn (2 at 2.83 and 4 at 3.08 Å) and 4 Nb at 3.39 Å", "Ir": "5 Nb (2 at 2.63, 2 at 2.70 and 1 at 2.80 Å) and 4 Zn at 2.66 Å", "Zn": "2 Zn at 2.56 Å, 4 Ir at 2.66 Å and 6 Nb (2 at 2.83 and 4 at 3.08 Å)"}, "shortest_distances_of_other_pairs_Å": {"Ir–Ir": 3.21}, "lowest_mixture_of_other_formulas": [{"formula": "NbIr2Zn", "space_group": "I4/mmm", "share_of_atoms": 0.606, "formation_energy_eV_per_atom": -0.572, "structure_is_from": "Alexandria"}, {"formula": "NbZn2", "space_group": "P6_3/mmc", "share_of_atoms": 0.273, "formation_energy_eV_per_atom": -0.232, "structure_is_from": "the Materials Project"}, {"formula": "Nb3Ir", "space_group": "Pm-3n", "share_of_atoms": 0.121, "formation_energy_eV_per_atom": -0.487, "structure_is_from": "the Materials Project"}], "energy_above_that_mixture_meV_per_atom": -16}, "structure": {"cell": {"a": 4.245, "b": 8.701, "c": 5.113}, "sites": [["Nb", "4c", 0, 0.2898, 0.25], ["Ir", "4c", 0, 0.6116, 0.25], ["Zn", "4a", 0, 0, 0]], "relaxed_in": "r²SCAN", "before_relaxation": {"source": "a calculated one from the Alexandria database", "space_group": "Cmcm", "cell": {"a": 4.284, "b": 8.733, "c": 5.175}, "sites": [["Nb", "4c", 0, 0.2901, 0.25], ["Ir", "4c", 0, 0.6138, 0.25], ["Zn", "4a", 0, 0, 0]]}}, "notes_on_the_results": {"notes": ["Another structure of this formula, one from Alexandria in space group P-62m, lies 10 meV per atom above the crystal.", "No lower state came from starting with parallel or opposed spins."]}, "run_times": {"relaxation_and_ground_state": ["The learned potential PET-MAD, first guess at the structure, which DFT may not use (6 atoms): 15 s on 4 vCPUs (AMD EPYC).", "r²SCAN single point, 10 runs: from 7 s (6 atoms, 320 k-points, light settings) to 26 s (12 atoms, 160 k-points, spin-polarised, light settings) on 4 vCPUs (AMD EPYC), summing to 2.4 min.", "r²SCAN single point, 2 runs (12 atoms, 192 k-points, spin-polarised, light settings): 13 to 18 s each on 16 vCPUs (AMD EPYC).", "r²SCAN relaxation, 2 runs (6 atoms): 9 s (480 k-points, 7 steps) and 12 s (960 k-points, 4 steps) on 16 vCPUs (AMD EPYC).", "r²SCAN single point with band energies (6 atoms, 480 k-points, bands at 394 k-points): 8 s on 16 vCPUs (AMD EPYC).", "r²SCAN single point with density of states (6 atoms, 300 k-points, 2,400-point k-mesh for the density of states): 16 s on 4 vCPUs (AMD EPYC).", "r²SCAN+SOC single point with density of states (6 atoms, 300 k-points, 2,400-point k-mesh for the density of states): 27 s on 16 vCPUs (AMD EPYC).", "Together these used 35 vCPU-minutes."]}}